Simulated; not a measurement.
{"material": "amorphous In₉₀Si₁₀ oxide", "nominal_atomic_percent": {"In": 35.29, "O": 60.78, "Si": 3.92}, "how_its_cells_were_made": "The learned potential PET-MAD-S 1.6 cooled 6 melts of about 102 atoms (starting temperature 3300 to 3700 K) at 74 to 220 K/ps, with its pressure corrected to DFT's, to 45% of their starting temperature, and then to 300 K in a few ps. VASP, in r²SCAN+rVV10 without spin, then relaxed each glass's atoms and volume at 0 K. Springs kept the hot anions from pairing. So fast a quench leaves more disorder than a real glass has, and the composition may really crystallise or unmix.", "cell": "Number 1 of 6. One cell's values scatter about the glass's.", "atoms_in_the_cell": {"In": 36, "O": 62, "Si": 4}, "structure": {"method": "A learned potential's quench, last relaxed in r²SCAN+rVV10 by our DFT code.", "cubic_cell_side_angstrom": 11.042, "positions_angstrom": {"In": [[6.63, 2.71, 10.97], [3.67, 7.95, 9.14], [6.71, 4.98, 2.07], [7.57, 2.86, 7.33], [7.62, 10.67, 6.23], [6.46, 8.28, 0.34], [3.87, 10.36, 0.76], [0.48, 7.24, 9.35], [9.97, 4.38, 9.02], [9.97, 4.14, 1.16], [4.38, 3.12, 8.34], [6.53, 5.77, 9.44], [1.81, 7.45, 1.27], [6.54, 5.42, 5.41], [4.44, 3.2, 5.03], [1.06, 10.06, 7.65], [1.38, 2.33, 10.05], [3.88, 5.17, 0.25], [8.19, 10.72, 1.24], [4.61, 7.49, 3.27], [7.85, 2.38, 3.67], [9.76, 5.79, 5.85], [2.18, 10.28, 3.92], [10.15, 1.97, 5.96], [5.46, 10.66, 3.55], [8.59, 7.92, 8.07], [9.43, 1.18, 9.45], [5.35, 8.4, 6.55], [3.28, 2.34, 1.75], [11.02, 1.02, 2.47], [1.17, 3.34, 3.85], [6.17, 10.79, 9.1], [0.85, 10.23, 10.9], [8.0, 8.09, 3.96], [9.43, 7.24, 0.66], [2.39, 7.14, 5.76]], "O": [[9.84, 6.14, 7.89], [10.39, 2.88, 10.47], [0.36, 0.52, 9.2], [1.22, 3.8, 8.49], [0.91, 3.07, 5.94], [1.92, 1.21, 3.23], [9.04, 9.45, 5.23], [7.94, 1.55, 5.6], [0.64, 8.74, 5.92], [3.26, 8.3, 7.15], [10.64, 0.0, 6.34], [8.41, 4.22, 5.75], [5.43, 1.71, 9.59], [4.77, 9.4, 10.21], [1.63, 7.19, 3.85], [8.02, 7.21, 10.01], [9.65, 2.68, 7.82], [10.02, 2.16, 3.91], [4.96, 10.54, 7.23], [0.5, 3.04, 1.89], [5.5, 7.21, 8.35], [4.54, 1.1, 5.2], [2.42, 10.79, 6.09], [7.38, 0.41, 3.02], [10.26, 0.0, 0.91], [4.71, 4.75, 9.43], [3.87, 9.25, 4.22], [5.88, 6.27, 0.41], [8.01, 3.21, 1.76], [2.69, 3.47, 0.12], [10.43, 8.79, 8.46], [7.11, 9.27, 7.67], [7.81, 6.98, 6.05], [6.44, 9.37, 4.91], [1.17, 5.7, 6.66], [0.19, 6.29, 1.94], [8.23, 8.61, 1.86], [4.63, 0.79, 2.0], [6.2, 3.82, 3.97], [5.25, 3.69, 1.16], [3.23, 4.07, 6.62], [0.11, 8.3, 0.18], [2.3, 0.77, 0.21], [3.49, 6.43, 1.89], [7.4, 9.88, 10.55], [3.3, 1.53, 7.67], [7.67, 4.0, 9.32], [2.18, 9.48, 1.66], [2.44, 6.69, 10.31], [1.92, 9.19, 9.35], [5.31, 9.08, 1.95], [6.56, 6.59, 3.47], [5.78, 3.71, 6.75], [10.53, 5.7, 10.51], [9.95, 7.21, 4.19], [3.18, 3.65, 3.46], [8.66, 5.66, 1.69], [0.09, 10.22, 3.78], [4.6, 6.67, 5.3], [7.76, 0.82, 8.11], [0.01, 5.02, 4.25], [8.06, 1.3, 10.94]], "Si": [[1.65, 4.15, 6.96], [3.8, 0.46, 6.57], [0.2, 6.47, 3.54], [10.61, 9.77, 5.26]]}}, "density": {"method": "The volume that VASP's r²SCAN+rVV10 gave after the learned potential's quench.", "known_error": "It was 4% from the measured density (root mean square) in 45 oxide glasses and dense films.", "g_per_cm3": 6.46}, "thermal_conductivity": {"method": "Calculated by the harmonic theory of Allen and Feldman, in r²SCAN+rVV10 without spin, by our plane-wave PAW DFT code. That relaxed the cell's atoms again at its volume, to 0.003 eV/Å, and found its force constants by perturbation theory, at 500 eV and Γ. They were interpolated to 4×4×4 wavevectors, with the long-ranged forces of the Born charges. A mode's diffusivity sums its couplings to the others by the heat flux, and we gave that sum's delta function a Gaussian's standard deviation of 0.99 meV, which is four spacings of the lower half of the modes. The modes have Bose–Einstein statistics, and the structure is frozen at every temperature. Anharmonicity, the long free paths of sound waves, any electrons' heat and a film's interfaces are left out.", "known_error": "It usually reads low, and it failed its check on films. For about 55 bulk oxide glasses at room temperature, it gave a median 0.8 of the measured value, and 0.65 to 1.1 for eight in ten. About a quarter of those were measured as diffusivities, which we multiplied by our own heat capacities. For 19 oxide and nitride films the median was 0.8 too, but that range was 0.5 to 1.6, and it predicted the changes between one laboratory's films no better than assuming none. In–Zn and In–Ga–Zn oxides read 0.45 to 0.75, and no oxide of Hf or Zr could be checked. Other temperatures are nearly unchecked, and the cold values can be much lower still, as Si₃N₄'s was at 100 K.", "at_300_k_w_per_m_k": 0.735, "along_x_y_and_z_at_300_k_w_per_m_k": [0.728, 0.748, 0.728], "by_temperature_w_per_m_k": {"100 K": 0.433, "150 K": 0.558, "200 K": 0.641, "250 K": 0.697, "300 K": 0.735, "400 K": 0.78, "500 K": 0.804, "600 K": 0.818}}, "dielectric_response": {"method": "Perturbation theory in r²SCAN+rVV10 by our DFT code, on a shifted 2×2×2 mesh, with the ions' part from the harmonic modes at Γ. One soft mode can dominate that part in a cell.", "known_error": "These weren't themselves checked against measurements. In 356 oxide cells both constants were a median 2% above those of a method in VASP, whose static constant erred by about 25% against measured oxides. That one was 1.6 to 1.8 times too high for five of nine films with much La or Zr, and only 0.4 to 0.6 of the four highest measured constants, those of Nb₂O₅, SrTa₂O₆, LaLuO₃ and a bismuth borate.", "electronic_dielectric_constant": 4.31, "static_dielectric_constant": 15.9, "mean_born_charges_e": {"In": 3.25, "O": -2.1, "Si": 3.26}}, "notes_on_the_results": {"remarks": ["2 of the 6 melts showed Bragg peaks at first, and ended amorphous only when cooled again, faster."]}, "run_times": ["r²SCAN+rVV10 relaxation, perturbation theory with a field and Allen–Feldman sums in our DFT code (102 atoms): 895 s on 16 vCPUs (AMD EPYC)."]}